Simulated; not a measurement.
{"what": "The least recoil energy that knocks F off a surface, as in sputtering and in the ion step of plasma atomic layer etching", "surface": "bare monoclinic ZrO₂(-111), then modified (O replaced by 2 F: 1 in the cell, or 0.8 per nm²)", "kick": "It's given to the F atom, along the outward normal.", "series": "Other records change the material, its ending, the modifier, its coverage, the kicked atoms or the angle.", "method": "Born–Oppenheimer molecular dynamics in plane-wave PAW DFT, with r²SCAN in VASP, a cutoff of 400 eV and no dipole correction. It has Γ alone, Gaussian smearing of 0.08 eV, whose free energy it follows, and the PAW files F, O and Zr_sv.", "search": "The kicked atoms are given one common velocity, and the rest start still, at 0 K. Velocity Verlet moves them on VASP's forces, with no thermostat and a time step that keeps each move under about 0.1 Å. As bonds stretch, the electrons are solved again from spin-polarised starts, and a lower state is taken. A trial near the threshold then goes back to about where that state became the lower. The energy that it still gains is added to the outward motion of the kicked atoms and their ligands. A trial ends once the leading atom has turned back, or has come clear, with whatever it carries, by 2.5 Å more than the covalent radii's sum and at least 4 Å, or by 0.8 Å less once it's over the whole slab and pulled by under 0.2 eV/Å. One that does neither in 1.6 ps or 700 steps, or that nears the slab's next image, counts as not leaving. One that is clear counts as leaving if it has energy to spare. That is its kinetic energy along the normal, less the binding that remains and the numerical drift of the total energy, of which a hot molecule, or one with atoms that weren't kicked, is charged only its rise's share. The binding comes from the slab and the fragment calculated apart, each neutral and as it stands. Kicks are tried until one that takes it off and one that doesn't lie within 6%. That assumes that a stronger kick never does less, which can fail where the atom runs into others or can take them with it. Where that seemed likely, a weaker kick was tried too.", "limits": "This is one site and one direction, and counts only the first flight. What leaves is taken to be neutral, and the electrons stay in their lowest state that was found. Their total spin is free to change, which a real flight may be too quick for, and would then cost more. There are no vibrations, which would spread the threshold, and no spin–orbit coupling, which would lower it for a heavy open-shell atom. It isn't the ion energy at which sputtering begins, since an ion passes on only part of its energy, and that has to be turned outwards.", "check_against_measurements": "Three thresholds in r²SCAN were checked against electron-beam damage. A threshold's largest part is the energy to free an atom, which was checked by 24 elements' cohesive energies, without zero-point or spin–orbit terms. In r²SCAN those are a mean of 0.36 eV (6%) off, and the differences between elements 0.51 eV (25%), of which 94% have the right sign. The three thresholds meet the marks that were set beforehand, and those differences miss theirs, of 20%. Neither check has a surface of this sort, so it's unchecked.", "slab": "Zr₃₆F₂O₇₁, over 133 Å². The slab was cut from the bulk crystal, with 3 trilayers, of which the lowest is held. Its back is bare and relaxed. The modified layer is the lowest, in r²SCAN+rVV10 in our DFT code, of those that learned potentials proposed after 5,772 trial structures. A plasma leaves a layer that is less ordered, and often thicker. Its lattice is r²SCAN+rVV10's, from our DFT code. Its free atoms were relaxed in r²SCAN in VASP, to a largest force of 0.04 eV/Å.", "threshold_in_r²SCAN": {"eV": 8.15, "between_eV": [7.767, 8.194], "found": "where the spare energy vanishes, by interpolation", "the_F_leaves_just_above_it_as": "F", "ratio_to_the_frozen_removal_energy": 1.13}, "doubts": ["Some of these results are doubtful; see the notes after them."], "the_kicked_atoms": {"about": "In r²SCAN, before the kick. Bonds are judged by distance, up to 1.25 times the covalent radii's sum, but none is counted between a compound's cations, and only one for an H on a non-metal. Bader's charges scatter by about 0.1 e between like atoms.", "kicked_mass_Da": 19.0, "depth_of_the_F_under_the_highest_atom_Å": 0.18, "bonds_to_the_rest_Å": {"F–Zr": [2.16, 2.17]}, "Bader_charges_e": {"the_kicked_F": -0.78, "mean_of_the_atoms_that_hold_it": {"Zr": 2.68}}, "the_slab's_gap_on_these_k_points_eV": 4.15}, "frozen_removal_energy": {"about": "The energy to take the kicked atoms far away with every atom frozen, theirs and the slab's, as single points on the r²SCAN structure. The slab and the free atoms are each neutral, and each the lowest that a few starting spins led to. The other methods start from r²SCAN's electronic states, and only rVV10 has long-range dispersion. Nothing relaxes, so it's more than a desorption energy.", "eV": {"r²SCAN": 7.21, "r²SCAN+rVV10": 7.28, "PBEsol": 7.45, "RPBE": 6.74, "HSE06": 7.01}, "the_methods": "agree that it costs energy", "spread_eV": 0.71, "spread_%_of_r²SCAN's": 9.8, "moments_in_r²SCAN_μB": {"free F": 1, "the slab that is left": 1.0}}, "trials_in_r²SCAN": [{"kick_eV": 7.767, "outcome": "F comes clear, but would fall back", "after_fs": 66, "steps_calculated": 43, "highest_rise_Å": 3.79, "kinetic_energy_along_the_normal_eV": 1.48, "binding_that_remains_eV": 1.85, "spare_eV": -0.43, "gained_by_changes_of_spin_state_eV": 0.02, "drift_of_the_total_energy_%_of_the_kick": 0.7}, {"kick_eV": 8.194, "outcome": "F leaves", "after_fs": 60, "steps_calculated": 42, "highest_rise_Å": 3.72, "kinetic_energy_along_the_normal_eV": 1.97, "binding_that_remains_eV": 1.85, "spare_eV": 0.04, "gained_by_changes_of_spin_state_eV": 0.03, "drift_of_the_total_energy_%_of_the_kick": 0.9}, {"kick_eV": 8.645, "outcome": "F leaves", "after_fs": 56, "steps_calculated": 42, "highest_rise_Å": 3.73, "kinetic_energy_along_the_normal_eV": 2.44, "binding_that_remains_eV": 1.84, "spare_eV": 0.52, "gained_by_changes_of_spin_state_eV": 0.03, "drift_of_the_total_energy_%_of_the_kick": 0.9}, {"kick_eV": 10.39, "outcome": "F leaves", "after_fs": 46, "steps_calculated": 41, "highest_rise_Å": 3.66, "kinetic_energy_along_the_normal_eV": 4.26, "binding_that_remains_eV": 1.84, "spare_eV": 2.33, "gained_by_changes_of_spin_state_eV": 0.04, "drift_of_the_total_energy_%_of_the_kick": 0.8}], "the_slowest_flight_that_left": {"about": "In r²SCAN, after the kick of 8.194 eV. The rise, the kinetic energy and the pull are along the normal, for the centre of mass of the kicked atoms with any ligands that hung on them, less any that have broken away. Their moment is that within the PAW spheres, which hold only part of it.", "columns": ["fs", "rise_Å", "kinetic_energy_eV", "the_cell's_potential_energy_eV", "pull_back_eV_per_Å", "moment_μB"], "rows": [[6.01, 0.54, 7.32, 0.88, 2.67, 0.0], [12.57, 1.07, 5.83, 2.33, 2.72, 0.0], [18.66, 1.52, 4.7, 3.38, 2.3, 0.0], [26.87, 2.05, 3.64, 4.35, 1.69, 0.0], [36.12, 2.58, 2.88, 5.06, 1.22, 0.0], [44.61, 3.02, 2.41, 5.48, 0.92, 0.0], [55.68, 3.54, 2.06, 5.79, 0.56, 0.26]], "hardest_pull_eV_per_Å": 2.84, "at_a_rise_of_Å": 0.81, "as_F_comes_clear": {"angle_from_the_normal_deg": 13, "kinetic_energy_of_its_sideways_motion_eV": 0.11, "kinetic_energy_of_the_slab_eV": 0.33, "largest_move_of_an_atom_of_the_slab_Å": 0.32}}, "least_energy_of_a_particle_that_could_give_the_kick": {"about": "By the kinematics of one elastic head-on collision, from the r²SCAN threshold. They hold only for one direct hit from behind the atom, as by an electron that has crossed a thin foil, and aren't thresholds for a plasma's ions.", "an_ion_eV": {"He": 14.2, "Ne": 8.16, "Ar": 9.33, "Kr": 13.5, "Xe": 18.5}, "an_electron_keV": 66.3}, "tests_of_the_method": {"The frozen removal energy in r²SCAN on a shifted 2×2 mesh": {"eV": 7.21, "difference_eV": 0.0, "difference_%": 0.0}}, "structure": {"about": "In Å, with atoms counted from 0.", "cell": [[11.97, 0.0, 0.0], [-4.981, 11.115, 0.0], [0.0, 0.0, 23.0]], "symbols": ["O", "O", "O", "O", "O", "O", "O", "O", "O", "Zr", "Zr", "Zr", "O", "O", "O", "Zr", "Zr", "Zr", "Zr", "Zr", "Zr", "O", "O", "O", "Zr", "Zr", "Zr", "O", "O", "O", "O", "O", "O", "O", "O", "O", "O", "O", "O", "O", "O", "O", "O", "O", "O", "Zr", "Zr", "Zr", "O", "O", "O", "Zr", "Zr", "Zr", "Zr", "Zr", "Zr", "O", "O", "O", "Zr", "Zr", "Zr", "O", "O", "O", "O", "O", "O", "O", "O", "O", "O", "O", "O", "O", "O", "O", "O", "O", "O", "Zr", "Zr", "Zr", "O", "O", "O", "Zr", "Zr", "Zr", "Zr", "Zr", "Zr", "O", "O", "O", "Zr", "Zr", "Zr", "O", "O", "O", "O", "O", "O", "O", "O", "F", "F"], "positions": [[-3.298, 10.642, 2.0], [2.352, 6.937, 2.0], [8.003, 3.232, 2.0], [5.032, 4.147, 2.446], [10.682, 0.442, 2.446], [-0.619, 7.852, 2.446], [4.436, 0.532, 2.537], [5.106, 7.942, 2.537], [-1.214, 4.237, 2.537], [-1.773, 9.757, 2.899], [3.877, 6.052, 2.899], [9.528, 2.347, 2.899], [2.582, 4.364, 2.926], [8.232, 0.659, 2.926], [-3.069, 8.069, 2.926], [3.832, 2.599, 3.155], [4.501, 10.009, 3.155], [-1.819, 6.304, 3.155], [0.657, 3.833, 3.431], [6.307, 0.128, 3.431], [6.976, 7.538, 3.431], [1.8, 2.027, 3.142], [2.47, 9.437, 3.142], [8.12, 5.732, 3.142], [0.589, 0.353, 3.428], [1.258, 7.762, 3.428], [6.909, 4.058, 3.428], [5.876, 2.143, 3.948], [6.546, 9.553, 3.948], [0.226, 5.848, 3.948], [0.108, 9.667, 4.149], [5.758, 5.962, 4.149], [-0.562, 2.257, 4.149], [-2.708, 10.508, 4.498], [2.943, 6.803, 4.498], [8.593, 3.098, 4.498], [3.778, 2.977, 5.133], [4.443, 10.38, 5.154], [-1.87, 6.674, 5.148], [1.044, 3.92, 5.52], [6.702, 0.215, 5.524], [7.367, 7.636, 5.52], [0.25, 0.312, 5.743], [0.926, 7.73, 5.746], [6.553, 4.013, 5.745], [5.556, 2.07, 6.065], [6.204, 9.493, 6.055], [-0.109, 5.781, 6.054], [4.25, 0.464, 6.164], [4.917, 7.887, 6.189], [-1.395, 4.182, 6.212], [0.397, 9.714, 6.302], [6.058, 6.008, 6.319], [-0.295, 2.309, 6.312], [-2.671, 11.002, 6.496], [2.974, 7.331, 6.532], [8.595, 3.609, 6.521], [-1.554, 9.137, 6.626], [4.108, 5.432, 6.659], [9.746, 1.729, 6.601], [2.808, 3.848, 6.743], [8.444, 0.155, 6.808], [-2.86, 7.528, 6.783], [1.767, 1.885, 7.097], [2.453, 9.318, 7.117], [8.108, 5.604, 7.075], [1.652, 5.701, 7.305], [7.306, 1.989, 7.316], [-3.996, 9.397, 7.318], [4.47, 2.842, 7.651], [5.249, 10.366, 7.696], [-1.066, 6.659, 7.684], [0.44, 10.282, 8.331], [6.126, 6.643, 8.316], [-0.228, 2.812, 8.376], [-2.373, 11.084, 8.646], [3.271, 7.364, 8.679], [9.004, 3.645, 8.622], [2.46, 3.764, 8.865], [8.132, 0.113, 8.931], [-3.172, 7.467, 8.895], [1.537, 1.784, 9.261], [2.137, 9.283, 9.404], [7.744, 5.525, 9.446], [0.294, 0.207, 9.72], [0.914, 7.596, 9.688], [6.437, 3.956, 9.171], [2.034, 5.777, 9.391], [7.704, 2.153, 9.508], [-3.59, 9.482, 9.399], [4.521, 3.358, 9.614], [5.225, 10.738, 9.678], [-1.108, 7.028, 9.662], [5.782, 1.644, 10.008], [6.483, 8.969, 9.98], [0.136, 5.21, 9.949], [-0.479, 11.003, 9.946], [5.147, 7.292, 9.914], [-1.311, 3.577, 9.903], [-1.716, 9.115, 10.283], [3.908, 5.371, 10.272], [9.773, 1.627, 10.208], [3.295, 1.76, 10.353], [4.005, 9.18, 10.375], [-2.287, 5.491, 10.331], [1.032, 10.111, 10.838], [6.612, 6.305, 10.842], [8.135, 3.457, 11.053], [0.413, 2.681, 10.873]], "held_atoms": [0, 1, 2, 3, 4, 5, 6, 7, 8, 9, 10, 11, 12, 13, 14, 15, 16, 17, 18, 19, 20, 21, 22, 23, 24, 25, 26, 27, 28, 29, 30, 31, 32, 33, 34, 35], "kicked_atoms": [108], "direction_of_the_kick": [0, 0, 1], "moves_of_over_0.2_Å_by_the_end_of_the_trial_at_8.194_eV": {"O 74": [0.07, -0.07, 0.3], "F 108": [-0.38, 0.17, 3.72]}}, "notes_on_the_results": {"doubts": ["At 7.767 eV much binding remained where the trajectory stopped, 1.85 eV (24% of the kick). That usually means that the fragment still shares charge with the slab, which r²SCAN exaggerates. Any further loss to the slab is neglected.", "At 8.194 eV much binding remained where the trajectory stopped, 1.85 eV (23% of the kick). That usually means that the fragment still shares charge with the slab, which r²SCAN exaggerates. Any further loss to the slab is neglected."]}, "run_times": ["r²SCAN relaxation in VASP (109 atoms): 953 s on 32 vCPUs (AMD EPYC).", "single point in VASP (r²SCAN), 8 runs (108 to 109 atoms): 146 to 1,822 s each on 32 vCPUs (AMD EPYC, Intel Xeon).", "single points of a free atom or molecule in VASP, in several spin states (r²SCAN) (1 atoms): 45 s on 16 vCPUs (AMD EPYC).", "a leg of a r²SCAN trajectory in VASP, 8 runs (109 atoms): 1,583 to 5,412 s each on 32 vCPUs (AMD EPYC, Intel Xeon).", "single points in VASP (r²SCAN, r²SCAN+rVV10, PBEsol, RPBE), 2 runs (108 to 109 atoms): 420 to 484 s each on 32 vCPUs (AMD EPYC).", "single points of a free atom or molecule in VASP, in several spin states (r²SCAN, r²SCAN+rVV10, PBEsol, RPBE) (1 atoms): 59 s on 16 vCPUs (AMD EPYC).", "r²SCAN single point in VASP, with Bader's charges by critic2 (109 atoms): 203 s on 32 vCPUs (AMD EPYC).", "single points in VASP (r²SCAN, HSE06), 2 runs (108 to 109 atoms): 1,190 to 2,083 s each on 32 vCPUs (AMD EPYC, Intel Xeon).", "single points of a free atom or molecule in VASP, in several spin states (r²SCAN, HSE06) (1 atoms): 47 s on 16 vCPUs (AMD EPYC)."]}